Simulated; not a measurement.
{"formula": "Zn4V2O9", "space_group": "P2_1", "property": "point defect", "of": {"defect": "V on Zn's site", "site": ["Zn", "2a", 0.285, 0.7031, 0.3885]}, "method": {"name": "DD-RSH-CAM supercell at one k-point, with the atoms held where r²SCAN left them after a search in PBEsol, and corrected for its size", "program": "Our DFT code for the hybrid's energies, with VASP 6.6.1 for the search and the defect's orbitals, our DFT code for the band gap and the permittivities, and pydefect 0.10.1 for the correction", "known_error": "This sort of defect wasn't checked systematically, but donors' levels deeper than 0.1 eV were 0.4 eV from measured ones on average, and anion vacancies' 0.2 eV. Those checks against measurement, and any on this hybrid's levels in the notes, took its energies from VASP, and weren't repeated with our DFT code's, which are used here."}, "notes": ["Where V has a partly filled d or f shell, its levels are less sure, since its structures and spins are r²SCAN's, and a hybrid too can misplace such a shell.", "Only the nearest neighbours are listed, so longer bonds may be left out.", "The remaining notes are on the crystal's structure and ground state.", "In our tests on thirteen oxides of pentavalent V, the gap in r²SCAN was from 13% narrower than the measured one to 30% wider, and more often wider."], "caution": "Some of these results are doubtful; see the notes after them.", "values": {"host_band_gap_eV": 5.65, "stable_charges": [3, 2, 1, 0], "transition_levels": [{"charges": "+3/+2", "above_valence_band_eV": 1.87, "below_conduction_band_eV": 3.78}, {"charges": "+2/+1", "above_valence_band_eV": 2.6, "below_conduction_band_eV": 3.05}, {"charges": "+1/0", "above_valence_band_eV": 3.46, "below_conduction_band_eV": 2.19}]}, "structure": {"cell": {"a": 9.668, "b": 8.135, "c": 10.326, "beta": 117.27}, "sites": [["Zn", "2a", 0.0635, 0, 0.2366], ["Zn", "2a", 0.0664, 0.3882, 0.2273], ["Zn", "2a", 0.1936, 0.7517, 0.0823], ["Zn", "2a", 0.2518, 0.0068, 0.7402], ["Zn", "2a", 0.2607, 0.3816, 0.7376], ["Zn", "2a", 0.285, 0.7031, 0.3885], ["Zn", "2a", 0.3976, 0.4536, 0.2069], ["Zn", "2a", 0.4403, 0.0301, 0.2824], ["V", "2a", 0.0425, 0.7037, 0.5565], ["V", "2a", 0.144, 0.1748, 0.0035], ["V", "2a", 0.3598, 0.1894, 0.5202], ["V", "2a", 0.4678, 0.6776, 0.9696], ["O", "2a", 0.0115, 0.1824, 0.0794], ["O", "2a", 0.0581, 0.878, 0.6616], ["O", "2a", 0.0796, 0.5307, 0.6683], ["O", "2a", 0.0716, 0.3144, 0.8707], ["O", "2a", 0.131, 0.1964, 0.6013], ["O", "2a", 0.1377, 0.9768, 0.9455], ["O", "2a", 0.1848, 0.718, 0.5096], ["O", "2a", 0.1863, 0.1892, 0.3658], ["O", "2a", 0.2214, 0.5411, 0.2342], ["O", "2a", 0.2591, 0.8911, 0.2555], ["O", "2a", 0.3205, 0.2277, 0.1486], ["O", "2a", 0.3456, 0.195, 0.8852], ["O", "2a", 0.3461, 0.6294, 0.0454], ["O", "2a", 0.3825, 0.3713, 0.6076], ["O", "2a", 0.3972, 0.0253, 0.6404], ["O", "2a", 0.4154, 0.8555, 0.878], ["O", "2a", 0.4482, 0.5263, 0.8454], ["O", "2a", 0.4987, 0.1765, 0.4597]], "relaxed_in": "r²SCAN", "starting_structure": "a measured one from the Crystallography Open Database"}, "ground_state": {"method": "r²SCAN", "program": "our DFT code", "energy_above_hull_meV_per_atom": 8, "magnetic_order": "none"}, "notes_on_the_results": {"notes": ["Charges from +3 to −1 were calculated, in a supercell of 120 atoms whose images lie 10.4 Å apart. There, at one mean-value k-point, away from Γ, VASP relaxed 25 defect structures with PBEsol, and then, with r²SCAN, the best at each charge that the defect held. A relaxation stops, often at its first step in the second functional, once it is predicted to gain under 4 meV more in the first or 8 meV in the second, and that gain is counted. One that runs out of steps may have up to 50 meV left. The size correction (after Kumagai and Oba) uses a static permittivity of 10.6 to 14.1 by axis. Of three sites it is on the one that is lowest at a charge of +3, by 1.00 and 1.13 eV in PBEsol. Its other charges were started only there, and on another site its levels may differ. Of the eight sites that Zn has, only three were calculated.", "VASP then ran DD-RSH-CAM on four of the defect's structures and on the perfect cell, with the atoms held. Those are the states that were stable in r²SCAN or might become so, and the hybrid hasn't tested any other charge. The valence-band top is the perfect cell's highest level, moved by r²SCAN's step from its k-point to the true top, and the gap of 5.6 eV is DD-RSH-CAM's by our DFT code. DD-RSH-CAM's share of exact exchange falls from 100% at short range to 23% at long range, which is the inverse of the crystal's electronic permittivity, and is half way between at 0.4 Å. Where a band edge is made of d levels whose shell isn't full, DD-RSH-CAM's gap can be far too wide: by 1 to 3 eV in the monoxides from MnO to NiO (Liu et al., 2020, J. Phys.: Condens. Matter 32, 015502). In our tests it is 0.7 eV too wide in TiO₂, whose shell is empty, and in LiCoO₂, whose cobalt has no moment, it is 6.5 eV where HSE06 gives 4.2. Our DFT code then ran each of VASP's DD-RSH-CAM supercells again, with its own PAW files, starting from VASP's spins, and sought no other spin. The hybrid's energies and forces, the potentials for its size corrections and the perfect cell's levels are all our DFT code's. VASP's runs give only the shapes and heights of the defect's orbitals, which decide whether a state counts, and the atoms' shares of the spin.", "As the Fermi level rises through the gap, the defect's charge goes from +3 to +2, then +1, then 0. (+3/+2) lies 1.87 eV above the valence-band top and 3.78 eV below the conduction-band bottom. (+2/+1) lies 2.60 eV above the valence-band top and 3.05 eV below the conduction-band bottom. (+1/0) lies 3.46 eV above the valence-band top and 2.19 eV below the conduction-band bottom. No negative state was found to be stable in the gap.", "Counting from the valence-band top, the study from r²SCAN's energies, in HSE06's gap of 4.0 eV, has (+3/+2) at 1.89 eV; (+2/+1) at 2.30 eV; (+1/0) at 3.08 eV. That puts (+3/+2) 2.10 eV, (+2/+1) 1.69 eV and (+1/0) 0.91 eV below HSE06's conduction-band bottom. That study's figures are by VASP.", "At a charge of +3, it has 4 O at 1.70 to 1.76 Å, where Zn had 4 O at 1.90 to 1.99 Å. At a charge of +2, with one unpaired electron and 95% of the atoms' spin on one V, it has 4 O at 1.75 to 1.86 Å, where Zn had 4 O at 1.90 to 1.99 Å. At a charge of +1, with two unpaired electrons and 91% of the atoms' spin on one V, it has 4 O at 1.82 to 1.93 Å, where Zn had 4 O at 1.90 to 1.99 Å. At a charge of 0, with three unpaired electrons and 91% of the atoms' spin on two V, it has 4 O at 1.83 to 1.94 Å, where Zn had 4 O at 1.90 to 1.99 Å.", "At a charge of +3, DD-RSH-CAM leaves a force of 2.9 eV/Å, net of any in the perfect cell, on an atom, so that state might gain up to some tenths of an eV by relaxing."]}, "run_times": {"this_property": ["Our DFT code, r²SCAN DFPT permittivity and Born charges with their ground state (60 atoms, 24 k-points, further k-points of its own for the field's response): 2.0 min on 16 vCPUs (AMD EPYC).", "Our DFT code, RPA@r²SCAN dielectric matrix at one q-point with its ground state (60 atoms, 1 k-point, 3,011 empty bands, 100 eV screening cutoff): 3.2 min on 16 vCPUs (AMD EPYC).", "Our DFT code, DD-RSH-CAM single point (60 atoms, 20 k-points): 16 min on 32 vCPUs (AMD EPYC).", "Our DFT code, DD-RSH-CAM's screened stand-in single point with band energies (60 atoms, 20 k-points, bands at 2 k-points): 72 min on 32 vCPUs (AMD EPYC).", "Our DFT code, r²SCAN single point (60 atoms, 16 k-points): 45 s on 4 vCPUs (Intel Xeon 6975P-C).", "Our DFT code, HSE06 single point with band energies (60 atoms, 20 k-points, bands at 2 k-points): 34 min on 32 vCPUs (AMD EPYC).", "Our DFT code, r²SCAN single point with band energies (60 atoms, 30 k-points, bands at 4 k-points): 80 s on 4 vCPUs (AMD EPYC 9R45).", "Our DFT code, r²SCAN DFPT Γ-point phonons, permittivity and Born charges with their ground state (60 atoms, 24 k-points, further k-points of its own for the field's response): 14 min on 16 vCPUs (AMD EPYC).", "pydefect, finite-size charge corrections, 28 runs: 2 to 4 s each on 4 vCPUs, summing to 74 s.", "pydefect, finite-size charge corrections, 3 runs: 3 to 6 s each on 16 vCPUs, summing to 12 s.", "Our DFT code, DD-RSH-CAM single point of a supercell, 5 runs (120 atoms, 1 k-point): from 19 min to 3.6 h (spin-polarised) on 4 vCPUs (Intel Xeon), summing to 8.8 h.", "Its runs, timed or not, include those on the perfect crystal, and the semilocal search for the defect's structures."]}}